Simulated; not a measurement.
{"formula": "Rb3Pu3VS8", "space_group": "R-3m", "property": "relaxed structure and formation energy", "method": {"name": "r²SCAN+rVV10", "program": "dft", "known_error": "On compounds of Pa to Cm in our tests, with or without rVV10, it missed over 50 measured formation enthalpies by 0.07 to 0.08 eV per atom and 147 volumes by 2.2% on average."}, "notes": ["A learned potential took the relaxation's first steps, and DFT finished it. No distortion of lower symmetry was looked for, except any that an order of spins or orbitals brings, so the crystal may be unstable against one.", "The values with spin–orbit coupling rest on a further run, with no atom moved and the spins started along c. All the others leave it out. With Pa to Cm we haven't tested the coupling's effect on the formation energy against measurement, and it can differ much between functionals and between programs.", "The hull is built from a list of measured and predicted phases of these elements, in the same method. Most of those were relaxed by a learned potential and then loosely by DFT, which in a few left the potential's cell as it was.", "In our tests the cohesive energies of 22 transition metals missed by 0.4 eV per atom on average, and a compound carries its elements' errors in proportion.", "In our tests the cohesive energies of Th to Cm missed by up to 1 eV per atom.", "The density takes Pu's mass number as 244.", "A label such as S1 counts that element's sites, in the structure's order.", "Our list of phases has no other structure of this formula, so none was compared.", "A partly filled 5f shell has several states in r²SCAN, and a calculation can end in one that is up to 0.1 eV per atom above the lowest, with another gap and another ranking of the magnetic orders.", "The moments on plutonium are the spins alone, without the orbital moment, which opposes the spin and is usually as large or larger. The real moments on plutonium, and their order, may be quite different, or they may vanish. With five 5f electrons plutonium's real moment is about 1 μB at most, and with six it is zero, so a larger spin here doesn't mean a larger real moment.", "Plutonium has no stable isotope, so this crystal is radioactive.", "Without a U, r²SCAN+rVV10 can turn an insulating sulfide or selenide with moments into a metal, as r²SCAN did GaV₄S₈ in our tests, though most such metals had no gap in HSE06 either.", "r²SCAN+rVV10 can give a metal moments that are too large, or that the real one lacks, and can choose the wrong order."], "caution": "Some of these results are doubtful; see the notes after them.", "structure": {"cell": {"a": 7.952, "c": 23.102}, "sites": [["Rb", "9d", 0.5, 0, 0.5], ["Pu", "9e", 0.5, 0, 0], ["V", "3a", 0, 0, 0], ["S", "6c", 0, 0, 0.2675], ["S", "18h", 0.1541, 0.8459, 0.0594]], "relaxed_in": "r²SCAN+rVV10", "before_relaxation": {"source": "a calculated one from the Alexandria database", "space_group": "R-3m", "cell": {"a": 7.904, "c": 23.421}, "sites": [["Rb", "9d", 0.5, 0, 0.5], ["Pu", "9e", 0.5, 0, 0], ["V", "3a", 0, 0, 0], ["S", "6c", 0, 0, 0.2691], ["S", "18h", 0.1552, 0.8448, 0.0589]]}}, "values": {"formation_energy_eV_per_atom": -1.749, "energy_above_hull_meV_per_atom": 52, "cohesive_energy_eV_per_atom": 4.63, "band_gap_eV": 0.0, "states_at_fermi_level_per_eV_per_atom": 0.5, "unenhanced_sommerfeld_coefficient_mJ_per_K2_per_mol_of_atoms": 1.19, "density_g_per_cm3": 5.1, "volume_Å3_per_atom": 28.11, "magnetic_order": "ferromagnetic", "kind_of_order_is_decided_in_this_method": false, "net_moment_μB_per_formula_unit": 16.0, "formation_energy_with_spin_orbit_eV_per_atom": -1.746, "band_gap_with_spin_orbit_eV": 0.0, "states_at_fermi_level_with_spin_orbit_per_eV_per_atom": 0.68, "dimensions_of_bonding": 3, "is_polar": false, "nearest_neighbours_Å": {"V–S": 2.53, "Pu–S": 2.75, "Rb–S": 3.27}, "neighbours": {"Rb": "6 S (2 at 3.27 and 4 at 3.32 Å)", "Pu": "6 S at 2.75 Å [PuS₆ octahedron, angles 78 to 102°]", "V": "6 S at 2.53 Å [VS₆ octahedron, angles 87 to 93°]", "S1": "3 Pu at 2.75 Å and 3 Rb at 3.27 Å", "S2": "1 V at 2.53 Å, 2 Pu at 2.75 Å and 2 Rb at 3.32 Å"}, "shortest_distances_of_other_pairs_Å": {"Rb–Rb": 3.98, "Pu–Pu": 3.98, "Pu–V": 3.98}, "lowest_mixture_of_other_formulas": [{"formula": "Rb3VS4", "space_group": "Pnma", "share_of_atoms": 0.32, "formation_energy_eV_per_atom": -1.405, "structure_is_from": "the Materials Project"}, {"formula": "Pu2S3", "space_group": "Pnma", "share_of_atoms": 0.311, "formation_energy_eV_per_atom": -2.157, "structure_is_by_analogy": true}, {"formula": "RbPuS2", "space_group": "R-3m", "share_of_atoms": 0.302, "formation_energy_eV_per_atom": -1.953, "structure_is_by_analogy": true}, {"formula": "RbV6S8", "space_group": "P3", "share_of_atoms": 0.067, "formation_energy_eV_per_atom": -1.358, "structure_is_from": "Alexandria"}], "energy_above_that_mixture_meV_per_atom": 52}, "notes_on_the_results": {"notes": ["The states at the Fermi level are averaged over about 0.1 eV. Its bands overlap so little that this average may be what gives it most of them, so they and the Sommerfeld coefficient are only rough.", "Through its 6 S, Pu shares edges with 4 Pu and 2 V. Through its 6 S, V shares edges with 6 Pu. That count leaves out Rb.", "The formation energy is relative to bcc Rb, distorted δ-Pu (not its usual form, antiferromagnetic in r²SCAN+rVV10, unlike the real metal), bcc V and orthorhombic S₈.", "The magnetic order is undecided, since the lowest states are too close to rank with confidence.", "The V ions lie on a symmetry axis and, by a rough count from the net moment, may have their d level partly filled, and no run started from a Jahn–Teller distortion that alternates from ion to ion. So r²SCAN+rVV10 could have missed a gap that needs such a distortion, or an order of the orbitals or charges.", "Any gap is under 0.05 eV, as the valence and conduction bands touch or nearly do. r²SCAN puts the filled 5f levels of plutonium too high and the empty ones too low, which can close a gap, and then makes its magnetic order unreliable.", "Spin–orbit coupling's change in the states at the Fermi level is so large that it may come from a sharp peak in the density of states, and is then unreliable."]}, "run_times": {"relaxation_and_ground_state": ["The learned potential PET-OMat, first guess at the structure, which DFT may not use (15 atoms): 9 s on 4 vCPUs (AMD EPYC).", "r²SCAN+rVV10 single point (15 atoms, 25 k-points, spin-polarised): 44 s on 4 vCPUs (AMD EPYC).", "r²SCAN+rVV10 single point, 15 runs (spin-polarised): from 37 s (15 atoms, 100 k-points, light settings) to 9.8 min (30 atoms, 64 k-points, light settings) on 16 vCPUs, summing to 48 min.", "r²SCAN+rVV10 relaxation, 2 runs (15 atoms, spin-polarised): 2.1 min (100 k-points, 2 steps) and 2.6 min (4×4×4 k-mesh, 6 steps) on 16 vCPUs (Intel Xeon).", "r²SCAN+rVV10 single point with band energies, 2 runs (15 atoms, 400 k-points, spin-polarised): 51 s (bands at 7 k-points) and 2.7 min (bands at 90 k-points) on 16 vCPUs.", "r²SCAN+rVV10 single point with density of states (15 atoms, 4×4×4 k-mesh, 8×8×8 k-mesh for the density of states, spin-polarised): 81 s on 16 vCPUs (Intel Xeon).", "r²SCAN+rVV10+SOC single point with density of states (15 atoms, 4×4×4 k-mesh, 8×8×8 k-mesh for the density of states): 6.8 min on 16 vCPUs (Intel Xeon).", "Together these used 17 vCPU-hours."]}}